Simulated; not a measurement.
{"formula": "Li2Ga2Te3Se", "space_group": "C2", "property": "relaxed structure and formation energy", "method": {"name": "r²SCAN+rVV10", "program": "dft"}, "notes": ["A learned potential took the relaxation's first steps, and DFT finished it. No distortion of lower symmetry was looked for, except any that an order of spins or orbitals brings, so the crystal may be unstable against one.", "The values with spin–orbit coupling rest on a further run, with no atom moved. All the others leave it out.", "The hull is built from a list of measured and predicted phases of these elements, in the same method. Most of those were relaxed by a learned potential and then loosely by DFT, which in a few left the potential's cell as it was.", "A label such as Te1 counts that element's sites, in the structure's order.", "Our list of phases has no other structure of this formula, so none was compared.", "The gap in r²SCAN+rVV10 is typically 20 to 30% too narrow, by our tests.", "With spin–orbit coupling a gap in r²SCAN+rVV10 is usually too narrow, so it needn't be nearer the real one than the gap without."], "structure": {"cell": {"a": 12.929, "b": 6.269, "c": 6.158, "beta": 117.24}, "sites": [["Li", "4c", 0.1136, 0, 0.8467], ["Ga", "4c", 0.1227, 0.5284, 0.3822], ["Te", "2a", 0, 0.2904, 0], ["Te", "4c", 0.2494, 0.2726, 0.7417], ["Se", "2b", 0, 0.7437, 0.5]], "relaxed_in": "r²SCAN+rVV10", "before_relaxation": {"source": "a calculated one from the Open Quantum Materials Database", "space_group": "C2", "cell": {"a": 13.14, "b": 6.305, "c": 6.236, "beta": 117}, "sites": [["Li", "4c", 0.1163, 0, 0.8511], ["Ga", "4c", 0.122, 0.5282, 0.3824], ["Te", "2a", 0, 0.289, 0], ["Te", "4c", 0.249, 0.2717, 0.7415], ["Se", "2b", 0, 0.7479, 0.5]]}}, "values": {"formation_energy_eV_per_atom": -0.79, "energy_above_hull_meV_per_atom": 6, "cohesive_energy_eV_per_atom": 3.23, "band_gap_eV": 2.17, "gap_is_direct": false, "least_direct_gap_eV": 2.27, "density_g_per_cm3": 4.6, "volume_Å3_per_atom": 27.73, "magnetic_order": "none", "formation_energy_with_spin_orbit_eV_per_atom": -0.785, "band_gap_with_spin_orbit_eV": 1.99, "least_direct_gap_with_spin_orbit_eV": 2.09, "dimensions_of_bonding": 3, "is_polar": true, "nearest_neighbours_Å": {"Ga–Se": 2.43, "Li–Se": 2.53, "Ga–Te": 2.61}, "neighbours": {"Li": "1 Se at 2.53 Å and 3 Te (1 at 2.73, 1 at 2.74 and 1 at 2.76 Å) [LiSeTe₃ tetrahedron, angles 100 to 121°]", "Ga": "1 Se at 2.43 Å and 3 Te (2 at 2.61 and 1 at 2.62 Å) [GaSeTe₃ tetrahedron]", "Te1": "2 Ga at 2.62 Å and 2 Li at 2.76 Å", "Te2": "2 Ga at 2.61 Å and 2 Li at 2.73 and 2.74 Å", "Se": "2 Ga at 2.43 Å and 2 Li at 2.53 Å"}, "shortest_distances_of_other_pairs_Å": {"Li–Li": 3.92}, "lowest_mixture_of_other_formulas": [{"formula": "LiGaTe2", "space_group": "I-42d", "share_of_atoms": 0.75, "formation_energy_eV_per_atom": -0.716, "structure_is_from": "the Materials Project"}, {"formula": "LiGaSe2", "space_group": "Pna2_1", "share_of_atoms": 0.25, "formation_energy_eV_per_atom": -1.039, "structure_is_from": "the Materials Project"}], "energy_above_that_mixture_meV_per_atom": 6}, "notes_on_the_results": {"notes": ["Through its 3 Te and 1 Se, Li shares corners with 4 Li (Li–Se/Te–Li 98 to 109°) and 8 Ga. Through its 3 Te and 1 Se, Ga shares corners with 8 Li and 4 Ga (Ga–Se/Te–Ga 110 to 113°).", "The formation energy is relative to bcc Li, α-Ga, trigonal Te and trigonal Se.", "No moments survive from a start with parallel spins.", "The band gap is indirect, from Γ to the zone-boundary point k = (1, 0, 0). The least direct gap lies at Γ. Here k is in the reciprocal axes of the conventional cell."], "on_the_method": {"known_error": "On compounds with a large volume per atom in our tests, it missed measured formation enthalpies by 0.06 eV per atom and volumes by 1.7% on average. Its competing phases and elements may have used any of our builds. Put on one zero, their energies agreed within 0.13 meV per atom in nine of ten, but about one magnetic run in fifty ended in another state."}}, "run_times": {"relaxation_and_ground_state": ["The learned potential PET-MAD, first guess at the structure, which DFT may not use (8 atoms): 10 s on 4 vCPUs (AMD EPYC).", "r²SCAN+rVV10 single point, 3 runs (8 atoms): from 8 s (30 k-points) to 24 s (180 k-points) on 4 vCPUs, summing to 43 s.", "r²SCAN+rVV10 relaxation (8 atoms, 48 k-points, 5 steps): 16 s on 4 vCPUs (Intel Xeon).", "r²SCAN+rVV10 single point with band energies (8 atoms, 48 k-points, bands at 106 k-points): 6 s on 16 vCPUs (AMD EPYC).", "r²SCAN+rVV10 single point with band energies (8 atoms, 48 k-points, bands at 40 k-points): 19 s on 4 vCPUs (Intel Xeon).", "r²SCAN+rVV10+SOC single point with band energies, 2 runs (8 atoms, 30 k-points): 6 s (bands at 10 k-points) and 10 s (with a search for the band edges over many further k-points) on 16 vCPUs (AMD EPYC).", "Together these used 12 vCPU-minutes."]}}